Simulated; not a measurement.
{"formula": "Pd8Sn2Sb", "space_group": "C2/m", "property": "relaxed structure and formation energy", "method": {"name": "r²SCAN", "program": "dft", "known_error": "On alloys and other crystals with few anions or none in our tests, it missed measured formation enthalpies by 0.05 eV per atom and volumes by 1.5% on average. Its competing phases and elements may have used any of our builds. Put on one zero, their energies agreed within 0.13 meV per atom in nine of ten, but about one magnetic run in fifty ended in another state."}, "notes": ["A learned potential took the relaxation's first steps, and DFT finished it. No distortion of lower symmetry was looked for, except any that an order of spins or orbitals brings, so the crystal may be unstable against one.", "The values with spin–orbit coupling rest on a further run, with no atom moved. All the others leave it out.", "The hull is built from a list of measured and predicted phases of these elements, in the same method. Most of those were relaxed by a learned potential and then loosely by DFT, which in a few left the potential's cell as it was.", "In our tests the cohesive energies of 22 transition metals missed by 0.4 eV per atom on average, and a compound carries its elements' errors in proportion.", "The states at the Fermi level are averaged over about 0.1 eV.", "A label such as Pd1 counts that element's sites, in the structure's order.", "The formation energy is relative to fcc Pd (ferromagnetic in r²SCAN, unlike the real metal; the moments lower that metal by about 10 meV per Pd atom), grey Sn and rhombohedral Sb.", "Our list of phases has no other structure of this formula, so none was compared.", "r²SCAN puts grey tin, the reference for Sn, about 0.1 eV per atom too far below white tin, the metal (against the real difference in Mehl et al., arXiv:2010.07168). So a metal's formation energy can be about 0.1 eV too high for each Sn atom, as our fit to measured intermetallics also finds, with a wide scatter. That changes its energy above the hull only where elemental Sn is a competing phase."], "values": {"formation_energy_eV_per_atom": -0.447, "energy_above_hull_meV_per_atom": 42, "cohesive_energy_eV_per_atom": 4.25, "band_gap_eV": 0.0, "states_at_fermi_level_per_eV_per_atom": 0.39, "unenhanced_sommerfeld_coefficient_mJ_per_K2_per_mol_of_atoms": 0.93, "density_g_per_cm3": 10.97, "volume_Å3_per_atom": 16.66, "magnetic_order": "none", "formation_energy_with_spin_orbit_eV_per_atom": -0.44, "band_gap_with_spin_orbit_eV": 0.0, "states_at_fermi_level_with_spin_orbit_per_eV_per_atom": 0.4, "dimensions_of_bonding": 3, "is_polar": false, "nearest_neighbours_Å": {"Pd–Sn": 2.63, "Pd–Sb": 2.65}, "neighbours": {"Pd1": "3 Sn (2 at 2.73 and 1 at 3.39 Å), 1 Sb at 2.74 Å and 8 Pd at 2.79 to 3.12 Å", "Pd2": "1 Sb at 2.65 Å, 3 Sn (1 at 2.66 and 2 at 2.75 Å) and 8 Pd at 2.84 to 3.09 Å [distorted cuboctahedron]", "Pd3": "3 Sn (1 at 2.63 and 2 at 2.79 Å), 7 Pd at 2.84 to 3.10 Å and 2 Sb at 3.24 Å", "Pd4": "1 Sn at 2.68 Å, 2 Sb at 2.71 Å and 9 Pd at 2.79 to 3.12 Å", "Sn": "10 Pd (9 at 2.63 to 2.79 and 1 at 3.39 Å)", "Sb": "12 Pd (8 at 2.65 to 2.74 and 4 at 3.24 Å) [distorted cuboctahedron]"}, "shortest_distances_of_other_pairs_Å": {"Sn–Sn": 3.62}, "lowest_mixture_of_other_formulas": [{"formula": "Pd3Sn", "space_group": "Pm-3m", "share_of_atoms": 0.485, "formation_energy_eV_per_atom": -0.5, "structure_is_from": "the Materials Project"}, {"formula": "Pd8Sb3", "space_group": "R-3c", "share_of_atoms": 0.333, "formation_energy_eV_per_atom": -0.45, "structure_is_from": "the Materials Project"}, {"formula": "Pd2Sn", "space_group": "Pnma", "share_of_atoms": 0.182, "formation_energy_eV_per_atom": -0.528, "structure_is_from": "the Materials Project"}], "energy_above_that_mixture_meV_per_atom": 42}, "structure": {"cell": {"a": 14.685, "b": 4.186, "c": 6.244, "beta": 107.31}, "sites": [["Pd", "4i", 0.0912, 0, 0.4527], ["Pd", "4i", 0.1694, 0, 0.9288], ["Pd", "4i", 0.3311, 0, 0.7648], ["Pd", "4i", 0.4707, 0, 0.2482], ["Sn", "4i", 0.3009, 0, 0.3282], ["Sb", "2a", 0, 0, 0]], "relaxed_in": "r²SCAN", "before_relaxation": {"source": "a calculated one from the Alexandria database", "space_group": "C2/m", "cell": {"a": 14.751, "b": 4.233, "c": 6.294, "beta": 107.35}, "sites": [["Pd", "4i", 0.0919, 0, 0.4514], ["Pd", "4i", 0.1697, 0, 0.9259], ["Pd", "4i", 0.3339, 0, 0.7706], ["Pd", "4i", 0.4696, 0, 0.2504], ["Sn", "4i", 0.2986, 0, 0.3305], ["Sb", "2a", 0, 0, 0]]}}, "notes_on_the_results": {"notes": ["No lower state came from starting with parallel spins."]}, "run_times": {"relaxation_and_ground_state": ["The learned potential PET-MAD, first guess at the structure, which DFT may not use (11 atoms): 13 s on 4 vCPUs (AMD EPYC).", "r²SCAN single point, 2 runs (11 atoms): 21 s (200 k-points, light settings) and 25 s (72 k-points, spin-polarised) on 4 vCPUs (Intel Xeon).", "r²SCAN single point, 3 runs (11 atoms): from 9 s to 18 s (both of those: 200 k-points, spin-polarised, light settings) on 16 vCPUs (Intel Xeon), summing to 44 s.", "r²SCAN relaxation, 2 runs (11 atoms, 5 steps): 25 s (512 k-points) and 38 s (225 k-points) on 16 vCPUs (Intel Xeon).", "r²SCAN single point with band energies (11 atoms, 240 k-points, bands at 348 k-points): 29 s on 16 vCPUs (Intel Xeon).", "r²SCAN single point with density of states (11 atoms, 135 k-points, 1,080-point k-mesh for the density of states): 19 s on 16 vCPUs (Intel Xeon).", "r²SCAN+SOC single point with density of states (11 atoms, 135 k-points, 1,080-point k-mesh for the density of states): 2.4 min on 16 vCPUs (Intel Xeon).", "Together these used 83 vCPU-minutes."]}}